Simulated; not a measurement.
{"material": "amorphous Hf₇₄La₁₇Si₉ oxide", "nominal_atomic_percent": {"Hf": 25.39, "La": 5.83, "O": 65.69, "Si": 3.09}, "how_its_cells_were_made": "The learned potential PET-MAD-S 1.6 cooled 6 melts of about 101 atoms (starting temperature 4300 to 4500 K) at 94 to 99 K/ps, with its pressure corrected to DFT's, to 45% of their starting temperature, and then to 300 K in a few ps. VASP, in r²SCAN+rVV10 without spin, then relaxed each glass's atoms and volume at 0 K. Springs kept the hot anions from pairing. So fast a quench leaves more disorder than a real glass has, and the composition may really crystallise or unmix.", "cell": "Number 2 of 6. One cell's values scatter about the glass's.", "atoms_in_the_cell": {"Hf": 26, "La": 6, "O": 67, "Si": 3}, "structure": {"method": "A learned potential's quench, last relaxed in r²SCAN+rVV10 by our DFT code.", "cubic_cell_side_angstrom": 11.049, "positions_angstrom": {"Hf": [[9.28, 0.25, 2.95], [9.45, 2.77, 0.09], [6.5, 3.99, 8.35], [0.45, 5.47, 6.46], [3.25, 9.95, 10.19], [7.71, 9.55, 6.09], [10.8, 0.25, 9.12], [4.73, 8.3, 4.97], [1.84, 7.13, 9.47], [5.48, 0.31, 1.55], [5.04, 7.48, 7.99], [0.23, 9.16, 0.6], [10.38, 2.95, 3.94], [8.12, 10.32, 10.83], [5.19, 5.13, 4.73], [8.08, 5.18, 2.33], [3.03, 1.74, 7.3], [10.23, 7.96, 3.9], [1.5, 8.96, 6.87], [2.16, 9.88, 3.89], [0.37, 0.82, 6.21], [6.02, 10.84, 8.41], [1.54, 3.69, 9.86], [4.45, 2.04, 10.16], [9.8, 3.43, 7.98], [0.07, 5.8, 1.03]], "La": [[8.14, 5.9, 5.99], [3.7, 6.87, 1.78], [6.82, 2.21, 5.47], [8.8, 7.38, 9.33], [1.6, 1.43, 1.57], [7.06, 8.46, 2.32]], "O": [[2.94, 0.83, 3.4], [4.19, 10.21, 4.64], [11.05, 7.28, 10.58], [0.1, 3.84, 0.46], [1.28, 3.23, 3.33], [6.6, 6.1, 8.43], [5.03, 9.44, 1.73], [2.43, 8.31, 0.17], [9.19, 0.94, 10.4], [8.45, 3.63, 9.51], [6.59, 9.01, 4.56], [6.21, 0.34, 10.56], [3.27, 3.11, 8.71], [7.72, 3.34, 1.14], [7.96, 3.61, 7.01], [6.06, 5.19, 1.48], [1.79, 5.51, 10.72], [7.66, 8.38, 0.1], [2.01, 9.11, 8.82], [4.88, 9.06, 9.39], [5.49, 4.11, 6.48], [8.43, 7.97, 6.96], [3.43, 8.17, 6.59], [8.44, 6.87, 3.41], [9.87, 4.51, 2.84], [10.32, 6.54, 5.22], [1.45, 0.87, 8.16], [2.76, 2.74, 0.06], [1.73, 5.6, 2.39], [4.38, 1.55, 5.73], [5.29, 6.85, 3.52], [10.92, 0.85, 4.23], [0.77, 4.29, 8.08], [7.69, 9.91, 8.89], [10.0, 9.56, 10.01], [3.73, 0.42, 0.42], [0.76, 8.74, 4.88], [10.31, 3.79, 5.74], [9.66, 5.54, 7.72], [0.97, 7.08, 7.59], [3.93, 0.4, 8.82], [3.1, 8.16, 3.6], [10.17, 1.73, 1.84], [5.25, 2.43, 1.13], [7.46, 10.95, 1.84], [1.16, 10.14, 2.22], [9.93, 1.47, 7.42], [2.05, 10.69, 5.88], [10.93, 2.43, 9.6], [8.58, 1.89, 3.96], [5.83, 2.01, 8.41], [1.63, 2.35, 6.08], [5.83, 9.21, 7.0], [9.09, 9.66, 4.31], [9.62, 9.87, 1.5], [1.86, 5.23, 5.07], [5.5, 6.68, 6.05], [3.75, 4.42, 3.52], [9.09, 5.8, 0.7], [3.63, 6.52, 8.96], [6.97, 4.52, 4.13], [5.67, 3.85, 10.27], [5.59, 1.06, 3.51], [11.03, 7.6, 2.13], [1.11, 10.84, 10.7], [7.18, 0.31, 6.7], [10.88, 10.11, 7.33]], "Si": [[2.13, 4.58, 3.61], [6.15, 3.73, 0.78], [4.25, 0.74, 4.35]]}}, "density": {"method": "The volume that VASP's r²SCAN+rVV10 gave after the learned potential's quench.", "known_error": "It was 4% from the measured density (root mean square) in 45 oxide glasses and dense films.", "g_per_cm3": 8.16}, "thermal_conductivity": {"method": "Calculated by the harmonic theory of Allen and Feldman, in r²SCAN+rVV10 without spin, by our plane-wave PAW DFT code. That relaxed the cell's atoms again at its volume, to 0.003 eV/Å, and found its force constants by perturbation theory, at 500 eV and Γ. They were interpolated to 4×4×4 wavevectors, with the long-ranged forces of the Born charges. A mode's diffusivity sums its couplings to the others by the heat flux, and we gave that sum's delta function a Gaussian's standard deviation of 1.1 meV, which is four spacings of the lower half of the modes. The modes have Bose–Einstein statistics, and the structure is frozen at every temperature. Anharmonicity, the long free paths of sound waves, any electrons' heat and a film's interfaces are left out.", "known_error": "It usually reads low, and it failed its check on films. For about 55 bulk oxide glasses at room temperature, it gave a median 0.8 of the measured value, and 0.65 to 1.1 for eight in ten. About a quarter of those were measured as diffusivities, which we multiplied by our own heat capacities. For 19 oxide and nitride films the median was 0.8 too, but that range was 0.5 to 1.6, and it predicted the changes between one laboratory's films no better than assuming none. In–Zn and In–Ga–Zn oxides read 0.45 to 0.75, and no oxide of Hf or Zr could be checked. Other temperatures are nearly unchecked, and the cold values can be much lower still, as Si₃N₄'s was at 100 K.", "at_300_k_w_per_m_k": 0.752, "along_x_y_and_z_at_300_k_w_per_m_k": [0.717, 0.758, 0.781], "by_temperature_w_per_m_k": {"100 K": 0.386, "150 K": 0.523, "200 K": 0.626, "250 K": 0.7, "300 K": 0.752, "400 K": 0.817, "500 K": 0.853, "600 K": 0.874}}, "dielectric_response": {"method": "Perturbation theory in r²SCAN+rVV10 by our DFT code, on a shifted 2×2×2 mesh, with the ions' part from the harmonic modes at Γ. One soft mode can dominate that part in a cell.", "known_error": "These weren't themselves checked against measurements. In 356 oxide cells both constants were a median 2% above those of a method in VASP, whose static constant erred by about 25% against measured oxides. That one was 1.6 to 1.8 times too high for five of nine films with much La or Zr, and only 0.4 to 0.6 of the four highest measured constants, those of Nb₂O₅, SrTa₂O₆, LaLuO₃ and a bismuth borate.", "electronic_dielectric_constant": 4.08, "static_dielectric_constant": 18.9, "mean_born_charges_e": {"Hf": 4.86, "La": 4.28, "O": -2.42, "Si": 3.49}}, "run_times": ["r²SCAN+rVV10 relaxation, perturbation theory with a field and Allen–Feldman sums in our DFT code (102 atoms): 815 s on 16 vCPUs (AMD EPYC)."]}